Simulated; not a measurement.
{"series": "on several surfaces: N₂H₄ dissociates at a bond to H", "what_changes": "the surface", "about": "These values are gathered from the members' own records, and the series may have further members that aren't given here. A pair of members is compared in the methods that have both. The methods disagree on it if two put it in opposite orders, each by more than any stated margin, and it's otherwise too close to tell if one is within that margin. Signs are counted likewise. A percentage is null where the mean size is within the margin. Agreement between methods doesn't show that they're right.", "quantities": [{"quantity": "the barrier from the lowest earlier minimum on the surface to the saddle, in eV", "methods_and_checks": [{"for": ["Mo(110), with half a layer of O in threefold hollows (2×1)", "Ru(0001), with a quarter layer of O in hcp hollows (2×2)", "W(110), with half a layer of O in threefold hollows (2×1)", "bare Ag(111)", "bare Al(111)", "bare Au(111)", "bare Cu(100)", "bare Cu(110)", "bare Cu(111)", "bare Ir(111)", "bare Mo(110)", "bare Nb(110)", "bare Pt(111)", "bare Re(0001)", "bare Rh(111)", "bare Ru(0001)", "bare Ta(110)", "bare TiN(100)", "bare W(110)", "bare cubic TaN(100), distorted"], "about": "Plane-wave PAW DFT on slabs in the DFT code, with no zero-point terms. A learned potential proposed the structures, r²SCAN+rVV10 converged them, and any other method is a single point on those. This sort of step missed our check against measurements. Against 10 barriers from the gas to the dissociation of H₂, CH₄ and NH₃ on elemental metals, derived from experiments, r²SCAN+rVV10 was off by 0.34 eV on average (55% of their mean size), and too low in 9. Of 24 differences over 0.3 eV between those cases, r²SCAN+rVV10 had the right sign in 24, and was off by 0.26 eV (35%) on average. Most of the references are for a rigid face, where ours relaxes. That of H₂ on Ru is on the way in from the gas, where ours is a later saddle. No precursor was checked. RPBE has no dispersion term, so can put a state that dispersion binds, as it does a large adsorbed molecule, far too high. The methods' agreement is therefore also counted without it."}, {"for": ["bare AlN(10-10)", "bare GaAs(110)", "bare GaN(10-10)", "bare Ge(100), with buckled dimers (p(2×2))", "bare InAs(110)", "bare InP(110)", "bare monoclinic WO₃(001)", "bare rutile TiO₂(110)", "bare wurtzite ZnO(10-10)"], "about": "Plane-wave PAW DFT on slabs in the DFT code, with no zero-point terms. A learned potential proposed the structures, r²SCAN+rVV10 converged them, and any other method is a single point on those. This sort of step missed our check against measurements. Against 2 measured activation energies of water's and methanol's sticking on Si(001), with zero-point terms added, r²SCAN+rVV10 was off by 0.45 eV on average (123% of their mean size), and too low in each. On the same structures the error was 0.27 eV (74%) in HSE06-D3(BJ), 0.33 eV (92%) in rev-vdW-DF2, 0.15 eV (40%) in RPBE. An apparent activation energy of sticking is only a rough measure of the saddle's energy from the gas. No precursor was checked. RPBE has no dispersion term, so can put a state that dispersion binds, as it does a large adsorbed molecule, far too high. The methods' agreement is therefore also counted without it."}, {"for": ["bare Ni(111)", "bare Pd(111)", "bare RuO₂(110)", "bare Ti(0001)"], "about": "Plane-wave PAW DFT on slabs in the DFT code, with no zero-point terms. A learned potential proposed the structures, r²SCAN+rVV10 converged them, and any other method is a single point on those. This sort of step missed our check against measurements. Against 10 barriers from the gas to the dissociation of H₂, CH₄ and NH₃ on elemental metals, derived from experiments, r²SCAN+rVV10 was off by 0.34 eV on average (55% of their mean size), and too low in 9. Of 24 differences over 0.3 eV between those cases, r²SCAN+rVV10 had the right sign in 24, and was off by 0.26 eV (35%) on average. Most of the references are for a rigid face, where ours relaxes. That of H₂ on Ru is on the way in from the gas, where ours is a later saddle. No precursor was checked. The methods' agreement is therefore also counted without them."}], "members": [{"member": "Mo(110), with half a layer of O in threefold hollows (2×1)", "r²SCAN+rVV10": 0.64, "RPBE": 0.64}, {"member": "Ru(0001), with a quarter layer of O in hcp hollows (2×2)", "r²SCAN+rVV10": 0.52, "rev-vdW-DF2": 0.43}, {"member": "W(110), with half a layer of O in threefold hollows (2×1)", "r²SCAN+rVV10": 0.66, "rev-vdW-DF2": 0.58, "RPBE": 0.53}, {"member": "bare Ag(111)", "r²SCAN+rVV10": 1.77, "rev-vdW-DF2": 1.69, "RPBE": 1.79}, {"member": "bare Al(111)", "r²SCAN+rVV10": 1.01, "rev-vdW-DF2": 0.9, "RPBE": 1.16}, {"member": "bare AlN(10-10)", "r²SCAN+rVV10": 0.07, "HSE06-D3(BJ)": 0.09, "rev-vdW-DF2": 0.06, "RPBE": 0.06, "ωB97M-V": 0.14}, {"member": "bare Au(111)", "r²SCAN+rVV10": 1.72, "rev-vdW-DF2": 1.61, "RPBE": 1.66}, {"member": "bare Cu(100)", "r²SCAN+rVV10": 1.05, "rev-vdW-DF2": 1.06, "RPBE": 1.17}, {"member": "bare Cu(110)", "r²SCAN+rVV10": 1.1, "RPBE": 1.21}, {"member": "bare Cu(111)", "r²SCAN+rVV10": 1.25, "rev-vdW-DF2": 1.25, "RPBE": 1.33}, {"member": "bare GaAs(110)", "r²SCAN+rVV10": 1.84, "HSE06-D3(BJ)": 1.94, "rev-vdW-DF2": 1.77, "RPBE": 1.99, "ωB97M-V": 2.07}, {"member": "bare GaN(10-10)", "r²SCAN+rVV10": 0.14, "HSE06-D3(BJ)": 0.16, "rev-vdW-DF2": 0.12, "RPBE": 0.13, "ωB97M-V": 0.22}, {"member": "bare Ge(100), with buckled dimers (p(2×2))", "r²SCAN+rVV10": 1.22, "HSE06-D3(BJ)": 1.39, "rev-vdW-DF2": 1.17, "RPBE": 1.25}, {"member": "bare InAs(110)", "r²SCAN+rVV10": 1.95, "HSE06-D3(BJ)": 2.11, "rev-vdW-DF2": 1.84, "RPBE": 2.04, "ωB97M-V": 2.16}, {"member": "bare InP(110)", "r²SCAN+rVV10": 1.52, "HSE06-D3(BJ)": 1.66, "rev-vdW-DF2": 1.48, "RPBE": 1.66, "ωB97M-V": 1.77}, {"member": "bare Ir(111)", "r²SCAN+rVV10": 0.76, "rev-vdW-DF2": 0.71, "RPBE": 0.75}, {"member": "bare Mo(110)", "r²SCAN+rVV10": 0.6, "rev-vdW-DF2": 0.58, "RPBE": 0.7}, {"member": "bare Nb(110)", "r²SCAN+rVV10": 0.37, "rev-vdW-DF2": 0.4, "RPBE": 0.55}, {"member": "bare Ni(111)", "r²SCAN+rVV10": 0.94, "rev-vdW-DF2": 0.95, "RPBE": 1.12}, {"member": "bare Pd(111)", "note": "Its own record lists a doubt.", "r²SCAN+rVV10": 1.05, "rev-vdW-DF2": 0.91, "RPBE": 1.01}, {"member": "bare Pt(111)", "note": "Its own record lists a doubt.", "r²SCAN+rVV10": 0.84, "rev-vdW-DF2": 0.86, "RPBE": 1.11}, {"member": "bare Re(0001)", "r²SCAN+rVV10": 0.85, "rev-vdW-DF2": 0.82, "RPBE": 0.86}, {"member": "bare Rh(111)", "note": "Its own record lists a doubt.", "r²SCAN+rVV10": 0.89, "rev-vdW-DF2": 0.84, "RPBE": 0.88}, {"member": "bare Ru(0001)", "r²SCAN+rVV10": 0.93, "rev-vdW-DF2": 0.87, "RPBE": 0.93}, {"member": "bare RuO₂(110)", "note": "Its own record lists a doubt.", "r²SCAN+rVV10": 0.37, "rev-vdW-DF2": 0.31, "RPBE": 0.4}, {"member": "bare Ta(110)", "r²SCAN+rVV10": 0.25, "rev-vdW-DF2": 0.31, "RPBE": 0.46}, {"member": "bare Ti(0001)", "note": "Its own record lists a doubt. The program warned of one of its states in rev-vdW-DF2.", "r²SCAN+rVV10": 0.19, "rev-vdW-DF2": 0.15, "RPBE": 0.31}, {"member": "bare TiN(100)", "note": "Its own record lists a doubt. The program warned of one of its states in rev-vdW-DF2 and RPBE.", "r²SCAN+rVV10": 0.7, "rev-vdW-DF2": 0.73, "RPBE": 0.77}, {"member": "bare W(110)", "r²SCAN+rVV10": 0.6, "RPBE": 0.71}, {"member": "bare cubic TaN(100), distorted", "note": "No path was found."}, {"member": "bare monoclinic WO₃(001)", "note": "Its own record lists a doubt. The program warned of one of its states in HSE06-D3(BJ).", "HSE06-D3(BJ)": 1.16, "rev-vdW-DF2": 1.0}, {"member": "bare rutile TiO₂(110)", "rev-vdW-DF2": 0.59, "RPBE": 0.72, "ωB97M-V": 0.72}, {"member": "bare wurtzite ZnO(10-10)", "note": "Its own record lists a doubt.", "r²SCAN+rVV10": 0.7, "HSE06-D3(BJ)": 0.69, "rev-vdW-DF2": 0.71, "RPBE": 0.65}]}, {"quantity": "the largest rise on the whole way from the reactants to the products, any desorption included, in eV", "methods_and_checks": [{"for": ["Mo(110), with half a layer of O in threefold hollows (2×1)", "Ru(0001), with a quarter layer of O in hcp hollows (2×2)", "W(110), with half a layer of O in threefold hollows (2×1)", "bare Ag(111)", "bare Al(111)", "bare Au(111)", "bare Cu(100)", "bare Cu(110)", "bare Cu(111)", "bare Ir(111)", "bare Mo(110)", "bare Nb(110)", "bare Pt(111)", "bare Re(0001)", "bare Rh(111)", "bare Ru(0001)", "bare Ta(110)", "bare TiN(100)", "bare W(110)", "bare cubic TaN(100), distorted"], "about": "Plane-wave PAW DFT on slabs in the DFT code, with no zero-point terms. A learned potential proposed the structures, r²SCAN+rVV10 converged them, and any other method is a single point on those. This sort of step missed our check against measurements. Against 10 barriers from the gas to the dissociation of H₂, CH₄ and NH₃ on elemental metals, derived from experiments, r²SCAN+rVV10 was off by 0.34 eV on average (55% of their mean size), and too low in 9. Of 24 differences over 0.3 eV between those cases, r²SCAN+rVV10 had the right sign in 24, and was off by 0.26 eV (35%) on average. Most of the references are for a rigid face, where ours relaxes. That of H₂ on Ru is on the way in from the gas, where ours is a later saddle. No precursor was checked. RPBE has no dispersion term, so can put a state that dispersion binds, as it does a large adsorbed molecule, far too high. The methods' agreement is therefore also counted without it."}, {"for": ["bare AlN(10-10)", "bare GaAs(110)", "bare GaN(10-10)", "bare Ge(100), with buckled dimers (p(2×2))", "bare InAs(110)", "bare InP(110)", "bare monoclinic WO₃(001)", "bare rutile TiO₂(110)", "bare wurtzite ZnO(10-10)"], "about": "Plane-wave PAW DFT on slabs in the DFT code, with no zero-point terms. A learned potential proposed the structures, r²SCAN+rVV10 converged them, and any other method is a single point on those. This sort of step missed our check against measurements. Against 2 measured activation energies of water's and methanol's sticking on Si(001), with zero-point terms added, r²SCAN+rVV10 was off by 0.45 eV on average (123% of their mean size), and too low in each. On the same structures the error was 0.27 eV (74%) in HSE06-D3(BJ), 0.33 eV (92%) in rev-vdW-DF2, 0.15 eV (40%) in RPBE. An apparent activation energy of sticking is only a rough measure of the saddle's energy from the gas. No precursor was checked. RPBE has no dispersion term, so can put a state that dispersion binds, as it does a large adsorbed molecule, far too high. The methods' agreement is therefore also counted without it."}, {"for": ["bare Ni(111)", "bare Pd(111)", "bare RuO₂(110)", "bare Ti(0001)"], "about": "Plane-wave PAW DFT on slabs in the DFT code, with no zero-point terms. A learned potential proposed the structures, r²SCAN+rVV10 converged them, and any other method is a single point on those. This sort of step missed our check against measurements. Against 10 barriers from the gas to the dissociation of H₂, CH₄ and NH₃ on elemental metals, derived from experiments, r²SCAN+rVV10 was off by 0.34 eV on average (55% of their mean size), and too low in 9. Of 24 differences over 0.3 eV between those cases, r²SCAN+rVV10 had the right sign in 24, and was off by 0.26 eV (35%) on average. Most of the references are for a rigid face, where ours relaxes. That of H₂ on Ru is on the way in from the gas, where ours is a later saddle. No precursor was checked. The methods' agreement is therefore also counted without them."}], "members": [{"member": "Mo(110), with half a layer of O in threefold hollows (2×1)", "r²SCAN+rVV10": 0.64, "RPBE": 0.64}, {"member": "Ru(0001), with a quarter layer of O in hcp hollows (2×2)", "r²SCAN+rVV10": 0.52, "rev-vdW-DF2": 0.43}, {"member": "W(110), with half a layer of O in threefold hollows (2×1)", "r²SCAN+rVV10": 0.66, "rev-vdW-DF2": 0.58, "RPBE": 0.53}, {"member": "bare Ag(111)", "r²SCAN+rVV10": 1.77, "rev-vdW-DF2": 1.69, "RPBE": 1.79}, {"member": "bare Al(111)", "r²SCAN+rVV10": 1.01, "rev-vdW-DF2": 0.9, "RPBE": 1.16}, {"member": "bare AlN(10-10)", "r²SCAN+rVV10": 0.07, "HSE06-D3(BJ)": 0.09, "rev-vdW-DF2": 0.06, "RPBE": 0.06, "ωB97M-V": 0.14}, {"member": "bare Au(111)", "r²SCAN+rVV10": 1.72, "rev-vdW-DF2": 1.61, "RPBE": 1.7}, {"member": "bare Cu(100)", "r²SCAN+rVV10": 1.05, "rev-vdW-DF2": 1.06, "RPBE": 1.17}, {"member": "bare Cu(110)", "r²SCAN+rVV10": 1.1, "RPBE": 1.21}, {"member": "bare Cu(111)", "r²SCAN+rVV10": 1.25, "rev-vdW-DF2": 1.25, "RPBE": 1.37}, {"member": "bare GaAs(110)", "r²SCAN+rVV10": 1.84, "HSE06-D3(BJ)": 1.94, "rev-vdW-DF2": 1.77, "RPBE": 1.99, "ωB97M-V": 2.07}, {"member": "bare GaN(10-10)", "r²SCAN+rVV10": 0.14, "HSE06-D3(BJ)": 0.16, "rev-vdW-DF2": 0.12, "RPBE": 0.13, "ωB97M-V": 0.22}, {"member": "bare Ge(100), with buckled dimers (p(2×2))", "r²SCAN+rVV10": 1.22, "HSE06-D3(BJ)": 1.39, "rev-vdW-DF2": 1.17, "RPBE": 1.25}, {"member": "bare InAs(110)", "r²SCAN+rVV10": 1.95, "HSE06-D3(BJ)": 2.11, "rev-vdW-DF2": 1.84, "RPBE": 2.04, "ωB97M-V": 2.16}, {"member": "bare InP(110)", "r²SCAN+rVV10": 1.52, "HSE06-D3(BJ)": 1.66, "rev-vdW-DF2": 1.48, "RPBE": 1.66, "ωB97M-V": 1.77}, {"member": "bare Ir(111)", "r²SCAN+rVV10": 0.76, "rev-vdW-DF2": 0.71, "RPBE": 0.75}, {"member": "bare Mo(110)", "r²SCAN+rVV10": 0.6, "rev-vdW-DF2": 0.58, "RPBE": 0.7}, {"member": "bare Nb(110)", "r²SCAN+rVV10": 0.37, "rev-vdW-DF2": 0.4, "RPBE": 0.55}, {"member": "bare Ni(111)", "r²SCAN+rVV10": 0.94, "rev-vdW-DF2": 0.95, "RPBE": 1.12}, {"member": "bare Pd(111)", "note": "Its own record lists a doubt.", "r²SCAN+rVV10": 1.05, "rev-vdW-DF2": 0.91, "RPBE": 1.01}, {"member": "bare Pt(111)", "note": "Its own record lists a doubt.", "r²SCAN+rVV10": 0.84, "rev-vdW-DF2": 0.86, "RPBE": 1.11}, {"member": "bare Re(0001)", "r²SCAN+rVV10": 0.85, "rev-vdW-DF2": 0.82, "RPBE": 0.86}, {"member": "bare Rh(111)", "note": "Its own record lists a doubt.", "r²SCAN+rVV10": 0.89, "rev-vdW-DF2": 0.84, "RPBE": 0.88}, {"member": "bare Ru(0001)", "r²SCAN+rVV10": 0.93, "rev-vdW-DF2": 0.87, "RPBE": 0.93}, {"member": "bare RuO₂(110)", "note": "Its own record lists a doubt.", "r²SCAN+rVV10": 0.37, "rev-vdW-DF2": 0.31, "RPBE": 0.4}, {"member": "bare Ta(110)", "r²SCAN+rVV10": 0.25, "rev-vdW-DF2": 0.31, "RPBE": 0.46}, {"member": "bare Ti(0001)", "note": "Its own record lists a doubt. The program warned of one of its states in rev-vdW-DF2.", "r²SCAN+rVV10": 0.19, "rev-vdW-DF2": 0.15, "RPBE": 0.31}, {"member": "bare TiN(100)", "note": "Its own record lists a doubt. The program warned of one of its states in rev-vdW-DF2 and RPBE.", "r²SCAN+rVV10": 0.7, "rev-vdW-DF2": 0.73, "RPBE": 0.77}, {"member": "bare W(110)", "r²SCAN+rVV10": 0.6, "RPBE": 0.71}, {"member": "bare cubic TaN(100), distorted", "note": "No path was found."}, {"member": "bare monoclinic WO₃(001)", "note": "Its own record lists a doubt. The program warned of one of its states in HSE06-D3(BJ).", "HSE06-D3(BJ)": 1.16, "rev-vdW-DF2": 1.0, "RPBE": 1.07}, {"member": "bare rutile TiO₂(110)", "rev-vdW-DF2": 0.59, "RPBE": 0.72, "ωB97M-V": 0.72}, {"member": "bare wurtzite ZnO(10-10)", "note": "Its own record lists a doubt.", "r²SCAN+rVV10": 0.7, "HSE06-D3(BJ)": 0.69, "rev-vdW-DF2": 0.71, "RPBE": 0.65}]}, {"quantity": "the saddle's energy from the gas, in eV", "methods_and_checks": [{"for": ["Mo(110), with half a layer of O in threefold hollows (2×1)", "Ru(0001), with a quarter layer of O in hcp hollows (2×2)", "W(110), with half a layer of O in threefold hollows (2×1)", "bare Ag(111)", "bare Al(111)", "bare Au(111)", "bare Cu(100)", "bare Cu(110)", "bare Cu(111)", "bare Ir(111)", "bare Mo(110)", "bare Nb(110)", "bare Pt(111)", "bare Re(0001)", "bare Rh(111)", "bare Ru(0001)", "bare Ta(110)", "bare TiN(100)", "bare W(110)", "bare cubic TaN(100), distorted"], "about": "Plane-wave PAW DFT on slabs in the DFT code, with no zero-point terms. A learned potential proposed the structures, r²SCAN+rVV10 converged them, and any other method is a single point on those. This sort of step missed our check against measurements. Against 10 barriers from the gas to the dissociation of H₂, CH₄ and NH₃ on elemental metals, derived from experiments, r²SCAN+rVV10 was off by 0.34 eV on average (55% of their mean size), and too low in 9. Of 24 differences over 0.3 eV between those cases, r²SCAN+rVV10 had the right sign in 24, and was off by 0.26 eV (35%) on average. Most of the references are for a rigid face, where ours relaxes. That of H₂ on Ru is on the way in from the gas, where ours is a later saddle. No precursor was checked. RPBE has no dispersion term, so can put a state that dispersion binds, as it does a large adsorbed molecule, far too high. The methods' agreement is therefore also counted without it."}, {"for": ["bare AlN(10-10)", "bare GaAs(110)", "bare GaN(10-10)", "bare Ge(100), with buckled dimers (p(2×2))", "bare InAs(110)", "bare InP(110)", "bare monoclinic WO₃(001)", "bare rutile TiO₂(110)", "bare wurtzite ZnO(10-10)"], "about": "Plane-wave PAW DFT on slabs in the DFT code, with no zero-point terms. A learned potential proposed the structures, r²SCAN+rVV10 converged them, and any other method is a single point on those. This sort of step missed our check against measurements. Against 2 measured activation energies of water's and methanol's sticking on Si(001), with zero-point terms added, r²SCAN+rVV10 was off by 0.45 eV on average (123% of their mean size), and too low in each. On the same structures the error was 0.27 eV (74%) in HSE06-D3(BJ), 0.33 eV (92%) in rev-vdW-DF2, 0.15 eV (40%) in RPBE. An apparent activation energy of sticking is only a rough measure of the saddle's energy from the gas. No precursor was checked. RPBE has no dispersion term, so can put a state that dispersion binds, as it does a large adsorbed molecule, far too high. The methods' agreement is therefore also counted without it."}, {"for": ["bare Ni(111)", "bare Pd(111)", "bare RuO₂(110)", "bare Ti(0001)"], "about": "Plane-wave PAW DFT on slabs in the DFT code, with no zero-point terms. A learned potential proposed the structures, r²SCAN+rVV10 converged them, and any other method is a single point on those. This sort of step missed our check against measurements. Against 10 barriers from the gas to the dissociation of H₂, CH₄ and NH₃ on elemental metals, derived from experiments, r²SCAN+rVV10 was off by 0.34 eV on average (55% of their mean size), and too low in 9. Of 24 differences over 0.3 eV between those cases, r²SCAN+rVV10 had the right sign in 24, and was off by 0.26 eV (35%) on average. Most of the references are for a rigid face, where ours relaxes. That of H₂ on Ru is on the way in from the gas, where ours is a later saddle. No precursor was checked. The methods' agreement is therefore also counted without them."}], "members": [{"member": "Mo(110), with half a layer of O in threefold hollows (2×1)", "r²SCAN+rVV10": -1.08, "rev-vdW-DF2": -0.96, "RPBE": 0.07}, {"member": "Ru(0001), with a quarter layer of O in hcp hollows (2×2)", "r²SCAN+rVV10": -1.31, "rev-vdW-DF2": -1.23, "RPBE": -0.24}, {"member": "W(110), with half a layer of O in threefold hollows (2×1)", "r²SCAN+rVV10": -1.02, "rev-vdW-DF2": -0.95, "RPBE": 0.0}, {"member": "bare Ag(111)", "r²SCAN+rVV10": 1.07, "rev-vdW-DF2": 1.11, "RPBE": 1.76}, {"member": "bare Al(111)", "r²SCAN+rVV10": 0.08, "rev-vdW-DF2": 0.05, "RPBE": 0.79}, {"member": "bare AlN(10-10)", "r²SCAN+rVV10": -2.61, "HSE06-D3(BJ)": -2.56, "rev-vdW-DF2": -2.46, "RPBE": -1.7, "ωB97M-V": -2.43}, {"member": "bare Au(111)", "r²SCAN+rVV10": 0.85, "rev-vdW-DF2": 0.87, "RPBE": 1.58}, {"member": "bare Cu(100)", "r²SCAN+rVV10": -0.17, "rev-vdW-DF2": 0.08, "RPBE": 0.97}, {"member": "bare Cu(110)", "r²SCAN+rVV10": -0.4, "rev-vdW-DF2": -0.14, "RPBE": 0.74}, {"member": "bare Cu(111)", "r²SCAN+rVV10": 0.27, "rev-vdW-DF2": 0.5, "RPBE": 1.37}, {"member": "bare GaAs(110)", "r²SCAN+rVV10": 0.39, "HSE06-D3(BJ)": 0.5, "rev-vdW-DF2": 0.54, "RPBE": 1.29, "ωB97M-V": 0.66}, {"member": "bare GaN(10-10)", "r²SCAN+rVV10": -2.01, "HSE06-D3(BJ)": -1.91, "rev-vdW-DF2": -1.86, "RPBE": -1.06, "ωB97M-V": -1.84}, {"member": "bare Ge(100), with buckled dimers (p(2×2))", "r²SCAN+rVV10": -0.22, "HSE06-D3(BJ)": 0.02, "rev-vdW-DF2": -0.01, "RPBE": 0.62}, {"member": "bare InAs(110)", "r²SCAN+rVV10": 0.69, "HSE06-D3(BJ)": 0.86, "rev-vdW-DF2": 0.76, "RPBE": 1.44, "ωB97M-V": 0.92}, {"member": "bare InP(110)", "r²SCAN+rVV10": 0.16, "HSE06-D3(BJ)": 0.31, "rev-vdW-DF2": 0.28, "RPBE": 0.96, "ωB97M-V": 0.44}, {"member": "bare Ir(111)", "rev-vdW-DF2": -0.88, "RPBE": 0.13}, {"member": "bare Mo(110)", "r²SCAN+rVV10": -1.29, "rev-vdW-DF2": -1.16, "RPBE": -0.22}, {"member": "bare Nb(110)", "r²SCAN+rVV10": -1.36, "rev-vdW-DF2": -1.14, "RPBE": -0.28}, {"member": "bare Ni(111)", "r²SCAN+rVV10": -0.51, "rev-vdW-DF2": -0.3, "RPBE": 0.76}, {"member": "bare Pd(111)", "note": "Its own record lists a doubt.", "r²SCAN+rVV10": -0.27, "rev-vdW-DF2": -0.27, "RPBE": 0.75}, {"member": "bare Pt(111)", "note": "Its own record lists a doubt.", "r²SCAN+rVV10": -0.86, "rev-vdW-DF2": -0.63, "RPBE": 0.37}, {"member": "bare Re(0001)", "r²SCAN+rVV10": -0.89, "rev-vdW-DF2": -0.73, "RPBE": 0.16}, {"member": "bare Rh(111)", "note": "Its own record lists a doubt.", "r²SCAN+rVV10": -0.84, "rev-vdW-DF2": -0.71, "RPBE": 0.31}, {"member": "bare Ru(0001)", "r²SCAN+rVV10": -0.96, "rev-vdW-DF2": -0.85, "RPBE": 0.16}, {"member": "bare RuO₂(110)", "note": "Its own record lists a doubt.", "r²SCAN+rVV10": -2.2, "rev-vdW-DF2": -2.13, "RPBE": -0.94}, {"member": "bare Ta(110)", "r²SCAN+rVV10": -1.63, "rev-vdW-DF2": -1.32, "RPBE": -0.48}, {"member": "bare Ti(0001)", "note": "Its own record lists a doubt. The program warned of one of its states in rev-vdW-DF2.", "r²SCAN+rVV10": -1.22, "rev-vdW-DF2": -1.49, "RPBE": -0.48}, {"member": "bare TiN(100)", "note": "Its own record lists a doubt. The program warned of one of its states in rev-vdW-DF2 and RPBE.", "r²SCAN+rVV10": -0.5, "rev-vdW-DF2": -0.37, "RPBE": 0.5}, {"member": "bare W(110)", "r²SCAN+rVV10": -1.44, "rev-vdW-DF2": -1.23, "RPBE": -0.31}, {"member": "bare cubic TaN(100), distorted", "note": "No path was found."}, {"member": "bare monoclinic WO₃(001)", "note": "Its own record lists a doubt. The program warned of one of its states in HSE06-D3(BJ).", "HSE06-D3(BJ)": -0.32, "rev-vdW-DF2": -0.5, "RPBE": 0.44}, {"member": "bare rutile TiO₂(110)", "r²SCAN+rVV10": -1.37, "HSE06-D3(BJ)": -1.31, "rev-vdW-DF2": -1.19, "RPBE": -0.05, "ωB97M-V": -1.24}, {"member": "bare wurtzite ZnO(10-10)", "note": "Its own record lists a doubt.", "r²SCAN+rVV10": -1.28, "HSE06-D3(BJ)": -1.15, "rev-vdW-DF2": -1.12, "RPBE": -0.44}]}, {"quantity": "the adsorption energy, in eV", "methods_and_checks": [{"for": ["Mo(110), with half a layer of O in threefold hollows (2×1)", "Ru(0001), with a quarter layer of O in hcp hollows (2×2)", "W(110), with half a layer of O in threefold hollows (2×1)", "bare Ag(111)", "bare Al(111)", "bare Au(111)", "bare Cu(100)", "bare Cu(110)", "bare Cu(111)", "bare Ir(111)", "bare Mo(110)", "bare Nb(110)", "bare Pt(111)", "bare Re(0001)", "bare Rh(111)", "bare Ru(0001)", "bare Ta(110)", "bare TiN(100)", "bare W(110)", "bare cubic TaN(100), distorted"], "about": "Plane-wave PAW DFT on slabs in the DFT code, with no zero-point terms. A learned potential proposed the structures, r²SCAN+rVV10 converged them, and any other method is a single point on those. This sort of step missed our check against measurements. Against 10 barriers from the gas to the dissociation of H₂, CH₄ and NH₃ on elemental metals, derived from experiments, r²SCAN+rVV10 was off by 0.34 eV on average (55% of their mean size), and too low in 9. Of 24 differences over 0.3 eV between those cases, r²SCAN+rVV10 had the right sign in 24, and was off by 0.26 eV (35%) on average. Most of the references are for a rigid face, where ours relaxes. That of H₂ on Ru is on the way in from the gas, where ours is a later saddle. No precursor was checked. RPBE has no dispersion term, so can put a state that dispersion binds, as it does a large adsorbed molecule, far too high. The methods' agreement is therefore also counted without it."}, {"for": ["bare AlN(10-10)", "bare GaAs(110)", "bare GaN(10-10)", "bare Ge(100), with buckled dimers (p(2×2))", "bare InAs(110)", "bare InP(110)", "bare monoclinic WO₃(001)", "bare rutile TiO₂(110)", "bare wurtzite ZnO(10-10)"], "about": "Plane-wave PAW DFT on slabs in the DFT code, with no zero-point terms. A learned potential proposed the structures, r²SCAN+rVV10 converged them, and any other method is a single point on those. This sort of step missed our check against measurements. Against 2 measured activation energies of water's and methanol's sticking on Si(001), with zero-point terms added, r²SCAN+rVV10 was off by 0.45 eV on average (123% of their mean size), and too low in each. On the same structures the error was 0.27 eV (74%) in HSE06-D3(BJ), 0.33 eV (92%) in rev-vdW-DF2, 0.15 eV (40%) in RPBE. An apparent activation energy of sticking is only a rough measure of the saddle's energy from the gas. No precursor was checked. RPBE has no dispersion term, so can put a state that dispersion binds, as it does a large adsorbed molecule, far too high. The methods' agreement is therefore also counted without it."}, {"for": ["bare Ni(111)", "bare Pd(111)", "bare RuO₂(110)", "bare Ti(0001)"], "about": "Plane-wave PAW DFT on slabs in the DFT code, with no zero-point terms. A learned potential proposed the structures, r²SCAN+rVV10 converged them, and any other method is a single point on those. This sort of step missed our check against measurements. Against 10 barriers from the gas to the dissociation of H₂, CH₄ and NH₃ on elemental metals, derived from experiments, r²SCAN+rVV10 was off by 0.34 eV on average (55% of their mean size), and too low in 9. Of 24 differences over 0.3 eV between those cases, r²SCAN+rVV10 had the right sign in 24, and was off by 0.26 eV (35%) on average. Most of the references are for a rigid face, where ours relaxes. That of H₂ on Ru is on the way in from the gas, where ours is a later saddle. No precursor was checked. The methods' agreement is therefore also counted without them."}], "members": [{"member": "Mo(110), with half a layer of O in threefold hollows (2×1)", "r²SCAN+rVV10": -1.72, "rev-vdW-DF2": -1.58, "RPBE": -0.58}, {"member": "Ru(0001), with a quarter layer of O in hcp hollows (2×2)", "r²SCAN+rVV10": -1.83, "rev-vdW-DF2": -1.66, "RPBE": -0.85}, {"member": "W(110), with half a layer of O in threefold hollows (2×1)", "r²SCAN+rVV10": -1.68, "rev-vdW-DF2": -1.53, "RPBE": -0.54}, {"member": "bare Ag(111)", "r²SCAN+rVV10": -0.71, "rev-vdW-DF2": -0.58, "RPBE": -0.03}, {"member": "bare Al(111)", "r²SCAN+rVV10": -0.92, "rev-vdW-DF2": -0.85, "RPBE": -0.37}, {"member": "bare AlN(10-10)", "r²SCAN+rVV10": -2.67, "HSE06-D3(BJ)": -2.65, "rev-vdW-DF2": -2.52, "RPBE": -1.77, "ωB97M-V": -2.57}, {"member": "bare Au(111)", "r²SCAN+rVV10": -0.87, "rev-vdW-DF2": -0.74, "RPBE": -0.08}, {"member": "bare Cu(100)", "r²SCAN+rVV10": -1.22, "rev-vdW-DF2": -0.98, "RPBE": -0.2}, {"member": "bare Cu(110)", "r²SCAN+rVV10": -1.5, "rev-vdW-DF2": -1.23, "RPBE": -0.46}, {"member": "bare Cu(111)", "r²SCAN+rVV10": -0.98, "rev-vdW-DF2": -0.75, "RPBE": 0.04}, {"member": "bare GaAs(110)", "r²SCAN+rVV10": -1.46, "HSE06-D3(BJ)": -1.44, "rev-vdW-DF2": -1.23, "RPBE": -0.7, "ωB97M-V": -1.41}, {"member": "bare GaN(10-10)", "r²SCAN+rVV10": -2.14, "HSE06-D3(BJ)": -2.07, "rev-vdW-DF2": -1.97, "RPBE": -1.19, "ωB97M-V": -2.07}, {"member": "bare Ge(100), with buckled dimers (p(2×2))", "r²SCAN+rVV10": -1.44, "HSE06-D3(BJ)": -1.37, "rev-vdW-DF2": -1.17, "RPBE": -0.63}, {"member": "bare InAs(110)", "r²SCAN+rVV10": -1.26, "HSE06-D3(BJ)": -1.25, "rev-vdW-DF2": -1.08, "RPBE": -0.6, "ωB97M-V": -1.24}, {"member": "bare InP(110)", "r²SCAN+rVV10": -1.36, "HSE06-D3(BJ)": -1.35, "rev-vdW-DF2": -1.19, "RPBE": -0.7, "ωB97M-V": -1.33}, {"member": "bare Ir(111)", "r²SCAN+rVV10": -1.85, "rev-vdW-DF2": -1.59, "RPBE": -0.62}, {"member": "bare Mo(110)", "r²SCAN+rVV10": -1.89, "rev-vdW-DF2": -1.74, "RPBE": -0.92}, {"member": "bare Nb(110)", "r²SCAN+rVV10": -1.72, "rev-vdW-DF2": -1.54, "RPBE": -0.82}, {"member": "bare Ni(111)", "r²SCAN+rVV10": -1.45, "rev-vdW-DF2": -1.25, "RPBE": -0.36}, {"member": "bare Pd(111)", "note": "Its own record lists a doubt.", "r²SCAN+rVV10": -1.32, "rev-vdW-DF2": -1.18, "RPBE": -0.25}, {"member": "bare Pt(111)", "note": "Its own record lists a doubt.", "r²SCAN+rVV10": -1.71, "rev-vdW-DF2": -1.5, "RPBE": -0.74}, {"member": "bare Re(0001)", "r²SCAN+rVV10": -1.74, "rev-vdW-DF2": -1.55, "RPBE": -0.7}, {"member": "bare Rh(111)", "note": "Its own record lists a doubt.", "r²SCAN+rVV10": -1.72, "rev-vdW-DF2": -1.55, "RPBE": -0.58}, {"member": "bare Ru(0001)", "r²SCAN+rVV10": -1.9, "rev-vdW-DF2": -1.72, "RPBE": -0.77}, {"member": "bare RuO₂(110)", "note": "Its own record lists a doubt.", "r²SCAN+rVV10": -2.57, "rev-vdW-DF2": -2.45, "RPBE": -1.34}, {"member": "bare Ta(110)", "r²SCAN+rVV10": -1.89, "rev-vdW-DF2": -1.64, "RPBE": -0.94}, {"member": "bare Ti(0001)", "note": "Its own record lists a doubt. The program warned of one of its states in rev-vdW-DF2.", "r²SCAN+rVV10": -1.41, "rev-vdW-DF2": -1.64, "RPBE": -0.79}, {"member": "bare TiN(100)", "note": "Its own record lists a doubt. The program warned of one of its states in rev-vdW-DF2 and RPBE.", "r²SCAN+rVV10": -1.2, "RPBE": -0.27}, {"member": "bare W(110)", "r²SCAN+rVV10": -2.04, "rev-vdW-DF2": -1.84, "RPBE": -1.02}, {"member": "bare cubic TaN(100), distorted", "note": "Its own record lists a doubt. The program warned of one of its states in rev-vdW-DF2 and RPBE.", "r²SCAN+rVV10": -1.89, "rev-vdW-DF2": -1.77, "RPBE": -0.78}, {"member": "bare monoclinic WO₃(001)", "note": "Its own record lists a doubt.", "r²SCAN+rVV10": -1.7, "HSE06-D3(BJ)": -1.48, "rev-vdW-DF2": -1.5, "RPBE": -0.6}, {"member": "bare rutile TiO₂(110)", "r²SCAN+rVV10": -1.98, "HSE06-D3(BJ)": -1.92, "rev-vdW-DF2": -1.78, "RPBE": -0.77, "ωB97M-V": -1.96}, {"member": "bare wurtzite ZnO(10-10)", "note": "Its own record lists a doubt.", "r²SCAN+rVV10": -1.98, "HSE06-D3(BJ)": -1.84, "rev-vdW-DF2": -1.82}]}, {"quantity": "the reaction energy, in eV", "methods_and_checks": [{"for": ["Mo(110), with half a layer of O in threefold hollows (2×1)", "Ru(0001), with a quarter layer of O in hcp hollows (2×2)", "W(110), with half a layer of O in threefold hollows (2×1)", "bare Ag(111)", "bare Al(111)", "bare Au(111)", "bare Cu(100)", "bare Cu(110)", "bare Cu(111)", "bare Ir(111)", "bare Mo(110)", "bare Nb(110)", "bare Pt(111)", "bare Re(0001)", "bare Rh(111)", "bare Ru(0001)", "bare Ta(110)", "bare TiN(100)", "bare W(110)", "bare cubic TaN(100), distorted"], "about": "Plane-wave PAW DFT on slabs in the DFT code, with no zero-point terms. A learned potential proposed the structures, r²SCAN+rVV10 converged them, and any other method is a single point on those. This sort of step missed our check against measurements. Against 10 barriers from the gas to the dissociation of H₂, CH₄ and NH₃ on elemental metals, derived from experiments, r²SCAN+rVV10 was off by 0.34 eV on average (55% of their mean size), and too low in 9. Of 24 differences over 0.3 eV between those cases, r²SCAN+rVV10 had the right sign in 24, and was off by 0.26 eV (35%) on average. Most of the references are for a rigid face, where ours relaxes. That of H₂ on Ru is on the way in from the gas, where ours is a later saddle. No precursor was checked. RPBE has no dispersion term, so can put a state that dispersion binds, as it does a large adsorbed molecule, far too high. The methods' agreement is therefore also counted without it."}, {"for": ["bare AlN(10-10)", "bare GaAs(110)", "bare GaN(10-10)", "bare Ge(100), with buckled dimers (p(2×2))", "bare InAs(110)", "bare InP(110)", "bare monoclinic WO₃(001)", "bare rutile TiO₂(110)", "bare wurtzite ZnO(10-10)"], "about": "Plane-wave PAW DFT on slabs in the DFT code, with no zero-point terms. A learned potential proposed the structures, r²SCAN+rVV10 converged them, and any other method is a single point on those. This sort of step missed our check against measurements. Against 2 measured activation energies of water's and methanol's sticking on Si(001), with zero-point terms added, r²SCAN+rVV10 was off by 0.45 eV on average (123% of their mean size), and too low in each. On the same structures the error was 0.27 eV (74%) in HSE06-D3(BJ), 0.33 eV (92%) in rev-vdW-DF2, 0.15 eV (40%) in RPBE. An apparent activation energy of sticking is only a rough measure of the saddle's energy from the gas. No precursor was checked. RPBE has no dispersion term, so can put a state that dispersion binds, as it does a large adsorbed molecule, far too high. The methods' agreement is therefore also counted without it."}, {"for": ["bare Ni(111)", "bare Pd(111)", "bare RuO₂(110)", "bare Ti(0001)"], "about": "Plane-wave PAW DFT on slabs in the DFT code, with no zero-point terms. A learned potential proposed the structures, r²SCAN+rVV10 converged them, and any other method is a single point on those. This sort of step missed our check against measurements. Against 10 barriers from the gas to the dissociation of H₂, CH₄ and NH₃ on elemental metals, derived from experiments, r²SCAN+rVV10 was off by 0.34 eV on average (55% of their mean size), and too low in 9. Of 24 differences over 0.3 eV between those cases, r²SCAN+rVV10 had the right sign in 24, and was off by 0.26 eV (35%) on average. Most of the references are for a rigid face, where ours relaxes. That of H₂ on Ru is on the way in from the gas, where ours is a later saddle. No precursor was checked. The methods' agreement is therefore also counted without them."}], "members": [{"member": "Mo(110), with half a layer of O in threefold hollows (2×1)", "r²SCAN+rVV10": -2.62, "rev-vdW-DF2": -2.41, "RPBE": -1.27}, {"member": "Ru(0001), with a quarter layer of O in hcp hollows (2×2)", "r²SCAN+rVV10": -2.33, "rev-vdW-DF2": -2.09, "RPBE": -0.93}, {"member": "W(110), with half a layer of O in threefold hollows (2×1)", "r²SCAN+rVV10": -2.9, "rev-vdW-DF2": -2.64, "RPBE": -1.54}, {"member": "bare Ag(111)", "r²SCAN+rVV10": 0.2, "rev-vdW-DF2": 0.46, "RPBE": 1.4}, {"member": "bare Al(111)", "r²SCAN+rVV10": -1.24, "rev-vdW-DF2": -1.18, "RPBE": -0.32}, {"member": "bare AlN(10-10)", "r²SCAN+rVV10": -3.69, "HSE06-D3(BJ)": -3.7, "rev-vdW-DF2": -3.44, "RPBE": -2.76, "ωB97M-V": -3.68}, {"member": "bare Au(111)", "note": "In RPBE another of its products lies lower.", "r²SCAN+rVV10": 0.28, "rev-vdW-DF2": 0.55, "RPBE": 1.67}, {"member": "bare Cu(100)", "r²SCAN+rVV10": -1.26, "rev-vdW-DF2": -0.83, "RPBE": 0.06}, {"member": "bare Cu(110)", "r²SCAN+rVV10": -1.29, "rev-vdW-DF2": -0.89, "RPBE": -0.01}, {"member": "bare Cu(111)", "r²SCAN+rVV10": -1.05, "rev-vdW-DF2": -0.62, "RPBE": 0.37}, {"member": "bare GaAs(110)", "r²SCAN+rVV10": -0.74, "HSE06-D3(BJ)": -0.67, "rev-vdW-DF2": -0.53, "RPBE": 0.19, "ωB97M-V": -0.66}, {"member": "bare GaN(10-10)", "r²SCAN+rVV10": -3.12, "HSE06-D3(BJ)": -3.09, "rev-vdW-DF2": -2.84, "RPBE": -2.13, "ωB97M-V": -3.14}, {"member": "bare Ge(100), with buckled dimers (p(2×2))", "r²SCAN+rVV10": -1.47, "HSE06-D3(BJ)": -1.3, "RPBE": -0.43}, {"member": "bare InAs(110)", "r²SCAN+rVV10": -0.37, "HSE06-D3(BJ)": -0.26, "rev-vdW-DF2": -0.2, "RPBE": 0.44, "ωB97M-V": -0.29}, {"member": "bare InP(110)", "r²SCAN+rVV10": -0.81, "HSE06-D3(BJ)": -0.7, "rev-vdW-DF2": -0.64, "RPBE": 0.02, "ωB97M-V": -0.73}, {"member": "bare Ir(111)", "r²SCAN+rVV10": -2.16, "rev-vdW-DF2": -1.82, "RPBE": -0.75}, {"member": "bare Mo(110)", "r²SCAN+rVV10": -3.22, "rev-vdW-DF2": -2.99, "RPBE": -2.02}, {"member": "bare Nb(110)", "r²SCAN+rVV10": -3.53, "rev-vdW-DF2": -3.17, "RPBE": -2.28}, {"member": "bare Ni(111)", "r²SCAN+rVV10": -2.0, "rev-vdW-DF2": -1.67, "RPBE": -0.63}, {"member": "bare Pd(111)", "note": "Its own record lists a doubt. In RPBE another of its products lies lower.", "r²SCAN+rVV10": -1.37, "rev-vdW-DF2": -1.29, "RPBE": -0.15}, {"member": "bare Pt(111)", "note": "Its own record lists a doubt.", "r²SCAN+rVV10": -1.71, "rev-vdW-DF2": -1.31, "RPBE": -0.18}, {"member": "bare Re(0001)", "r²SCAN+rVV10": -2.94, "rev-vdW-DF2": -2.6, "RPBE": -1.6}, {"member": "bare Rh(111)", "note": "Its own record lists a doubt.", "r²SCAN+rVV10": -2.19, "rev-vdW-DF2": -1.94, "RPBE": -0.83}, {"member": "bare Ru(0001)", "r²SCAN+rVV10": -2.69, "rev-vdW-DF2": -2.45, "RPBE": -1.37}, {"member": "bare RuO₂(110)", "note": "Its own record lists a doubt.", "r²SCAN+rVV10": -2.52, "rev-vdW-DF2": -2.29, "RPBE": -1.18}, {"member": "bare Ta(110)", "r²SCAN+rVV10": -3.92, "rev-vdW-DF2": -3.43, "RPBE": -2.57}, {"member": "bare Ti(0001)", "note": "Its own record lists a doubt. The program warned of one of its states in rev-vdW-DF2.", "r²SCAN+rVV10": -3.76, "rev-vdW-DF2": -3.81, "RPBE": -2.79}, {"member": "bare TiN(100)", "note": "Its own record lists a doubt. On a finer k-mesh, r²SCAN+rVV10 gives -1.11 eV. The program warned of one of its states in rev-vdW-DF2 and RPBE.", "r²SCAN+rVV10": -1.13, "rev-vdW-DF2": -0.8, "RPBE": -0.01}, {"member": "bare W(110)", "r²SCAN+rVV10": -3.48, "rev-vdW-DF2": -3.14, "RPBE": -2.19}, {"member": "bare cubic TaN(100), distorted", "note": "Its own record lists a doubt. The program warned of one of its states in rev-vdW-DF2 and RPBE.", "r²SCAN+rVV10": -2.85, "rev-vdW-DF2": -2.53, "RPBE": -1.67}, {"member": "bare monoclinic WO₃(001)", "note": "Its own record lists a doubt. The program warned of one of its states in HSE06-D3(BJ), rev-vdW-DF2 and RPBE.", "HSE06-D3(BJ)": -0.7, "rev-vdW-DF2": -0.78, "RPBE": 0.29}, {"member": "bare rutile TiO₂(110)", "r²SCAN+rVV10": -1.49, "HSE06-D3(BJ)": -1.48, "rev-vdW-DF2": -1.27, "RPBE": -0.18, "ωB97M-V": -1.51}, {"member": "bare wurtzite ZnO(10-10)", "note": "Its own record lists a doubt. On a finer k-mesh, r²SCAN+rVV10 gives -1.7 eV.", "r²SCAN+rVV10": -1.72, "HSE06-D3(BJ)": -1.63, "rev-vdW-DF2": -1.55, "RPBE": -0.95}]}]}